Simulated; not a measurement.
{"formula": "RbKLi2Se2", "space_group": "P4mm", "property": "relaxed structure and formation energy", "method": {"name": "r²SCAN+rVV10", "program": "dft"}, "notes": ["A learned potential took the relaxation's first steps, and DFT finished it. No distortion of lower symmetry was looked for, except any that an order of spins or orbitals brings, so the crystal may be unstable against one.", "The hull is built from a list of measured and predicted phases of these elements, in the same method. Most of those were relaxed by a learned potential and then loosely by DFT, which in a few left the potential's cell as it was.", "A label such as Se1 counts that element's sites, in the structure's order.", "The formation energy is relative to bcc Rb, bcc K, bcc Li and trigonal Se.", "Our list of phases has no other structure of this formula, so none was compared.", "The gap in r²SCAN+rVV10 is typically 20 to 30% too narrow, by our tests."], "values": {"formation_energy_eV_per_atom": -1.4, "energy_above_hull_meV_per_atom": 5, "cohesive_energy_eV_per_atom": 3.13, "band_gap_eV": 3.03, "gap_is_direct": false, "least_direct_gap_eV": 3.09, "density_g_per_cm3": 3.27, "volume_Å3_per_atom": 25.05, "magnetic_order": "none", "dimensions_of_bonding": 3, "is_polar": true, "nearest_neighbours_Å": {"Li–Se": 2.64, "K–Li": 3.33, "Rb–Li": 3.4}, "neighbours": {"Rb": "4 Li at 3.40 Å, 5 Se (4 at 3.41 and 1 at 3.42 Å) and 4 K at 3.97 Å [1 more Se at 3.92 Å]", "K": "4 Li at 3.33 Å, 6 Se (4 at 3.37, 1 at 3.54 and 1 at 3.80 Å) and 4 Rb at 3.97 Å [KSe₆ octahedron, uneven bonds, angles 72 to 108°]", "Li": "4 Se (2 at 2.64 and 2 at 2.65 Å), 4 Li at 3.20 Å, 2 K at 3.33 Å and 2 Rb at 3.40 Å [LiSe₄ tetrahedron, angles 106 to 118°]", "Se1": "4 Li at 2.65 Å, 4 K at 3.37 Å and 1 Rb at 3.42 Å", "Se2": "4 Li at 2.64 Å, 4 Rb at 3.41 Å and 1 K at 3.54 Å"}, "lowest_mixture_of_other_formulas": [{"formula": "KLiSe", "space_group": "P4/nmm", "share_of_atoms": 0.5, "formation_energy_eV_per_atom": -1.415, "structure_is_from": "the Materials Project"}, {"formula": "RbLiSe", "space_group": "P4/nmm", "share_of_atoms": 0.5, "formation_energy_eV_per_atom": -1.394, "structure_is_from": "the Materials Project"}], "energy_above_that_mixture_meV_per_atom": 5}, "structure": {"cell": {"a": 4.524, "c": 7.343}, "sites": [["Rb", "1a", 0, 0, 0], ["K", "1b", 0.5, 0.5, 0.3209], ["Li", "2c", 0.5, 0, 0.6538], ["Se", "1a", 0, 0, 0.4659], ["Se", "1b", 0.5, 0.5, 0.8386]], "relaxed_in": "r²SCAN+rVV10", "before_relaxation": {"source": "a calculated one from the Open Quantum Materials Database", "space_group": "P4mm", "cell": {"a": 4.53, "c": 7.358}, "sites": [["Rb", "1a", 0, 0, 0], ["K", "1b", 0.5, 0.5, 0.3161], ["Li", "2c", 0.5, 0, 0.6525], ["Se", "1a", 0, 0, 0.4638], ["Se", "1b", 0.5, 0.5, 0.8396]]}}, "notes_on_the_results": {"notes": ["Through its 4 Se, Li shares edges with 4 Li, and corners with 4 Li (Li–Se–Li 117 to 118°). That count leaves out Rb and K.", "No moments survive from a start with parallel spins.", "The band gap is indirect, from Z to Γ. The least direct gap lies at Γ."], "on_the_method": {"known_error": "On compounds with a large volume per atom in our tests, it missed measured formation enthalpies by 0.06 eV per atom and volumes by 1.7% on average. Its competing phases and elements may have used any of our builds. Put on one zero, their energies agreed within 0.13 meV per atom in nine of ten, but about one magnetic run in fifty ended in another state."}}, "run_times": {"relaxation_and_ground_state": ["The learned potential PET-MAD, first guess at the structure, which DFT may not use (6 atoms): 9 s on 4 vCPUs (AMD EPYC).", "r²SCAN+rVV10 single point, 2 runs (6 atoms): 14 s (75 k-points, spin-polarised) and 17 s (256 k-points) on 4 vCPUs (Intel Xeon).", "r²SCAN+rVV10 relaxation (6 atoms, 75 k-points, 5 steps): 9 s on 4 vCPUs (Intel Xeon).", "r²SCAN+rVV10 single point with band energies, 2 runs (6 atoms, 75 k-points): 10 s (bands at 11 k-points) and 17 s (bands at 63 k-points) on 4 vCPUs (Intel Xeon).", "Together these used 5.1 vCPU-minutes."]}}